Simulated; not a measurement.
{"formula": "GeF2", "space_group": "Pnma", "property": "quasiparticle band gap", "method": {"name": "G₀W₀ from r²SCAN, without phonons or spin–orbit coupling, but for the values that name the coupling", "program": "dft", "known_error": "In our tests on 44 semiconductors without heavy atoms, none an oxide, G₀W₀ from r²SCAN missed the measured band gap by 0.15 eV on average, and was more often too wide."}, "notes": ["For the gap with spin–orbit coupling, each band edge is moved as the coupling moves it in r²SCAN.", "Excitons absorb light below this gap: in our calculations on halides by 0.1 eV in a network with a narrow gap, as in PbI₂, and by 0.5 to 2.3 eV where the gap is wide or the complexes are separate, as in NaCl, LiF and Cs₂TiBr₆.", "The DFT code gives the quasiparticle levels, and our own scripts extrapolate them in plane waves and k-points and interpolate them onto a denser mesh of k-points.", "Coordinates of k are in the reciprocal axes of the conventional cell."], "caution": "The crystal's structure or ground state is in some doubt; see the notes after the results.", "values": {"band_gap_eV": 6.94, "gap_type": "indirect", "valence_top_at": "Γ", "conduction_bottom_at": "near k = (0, 0.32, 0)", "least_direct_gap_eV": 7.21, "least_direct_gap_at": "near k = (0, 0.22, 0)", "numerical_error_eV": 0.07, "quasiparticle_weight_at_valence_top": 0.81, "quasiparticle_weight_at_conduction_bottom": 0.83, "gap_between_the_same_states_in_r²SCAN_eV": 4.51, "gap_between_the_same_states_with_bare_exchange_eV": 11.6, "band_gap_with_spin_orbit_eV": 6.94, "least_direct_gap_with_spin_orbit_eV": 7.21}, "structure": {"cell": {"a": 8.271, "b": 5.224, "c": 4.285}, "sites": [["Ge", "4c", 0.1131, 0.25, 0.2612], ["F", "4a", 0, 0, 0], ["F", "4c", 0.2781, 0.25, 0.9819]], "relaxed_in": "r²SCAN+rVV10", "starting_structure": "a calculated one from the Materials Project"}, "ground_state": {"method": "r²SCAN+rVV10", "program": "dft", "energy_above_hull_meV_per_atom": 28, "band_gap_eV": 4.47, "magnetic_order": "none"}, "notes_on_the_results": {"notes": ["G₀W₀ starts from r²SCAN without rVV10, whose gap on this structure is 4.51 eV.", "On 32 k-points, with the screening and the empty bands cut off at 100 eV, G₀W₀'s gap is an unconverged 6.67 eV. Extrapolating the mesh, from 16 and 32 points, changes that by −0.01 eV. Extrapolating the basis, by runs with harder PAW files and cutoffs of up to 260 eV on a coarser mesh, and by a remainder that is fitted to higher cutoffs in small cells, changes it by +0.28 eV. An edge lies between the mesh's points, where the correction is interpolated. The numerical error is about ±0.07 eV, mostly from the basis.", "Spin–orbit coupling changes r²SCAN's gap by under 0.02 eV.", "The remaining notes are on the crystal's structure and ground state.", "Another structure of this formula, a measured one (COD 1528938) in space group P2_12_12_1, lies 7 meV per atom below the crystal."]}, "run_times": {"this_property": ["G₀W₀@r²SCAN quasiparticle energies with their ground state, 5 runs (12 atoms): from 8 s (4 k-points, 476 bands, 100 eV screening cutoff) to 49 s (4 k-points, 947 bands, 165 eV screening cutoff) on 4 vCPUs (AMD EPYC), summing to 2.4 min.", "G₀W₀@r²SCAN quasiparticle energies with their ground state (12 atoms, 4 k-points, 1,819 bands, 260 eV screening cutoff): 43 s on 16 vCPUs (AMD EPYC).", "r²SCAN+rVV10 single point with band energies, 2 runs (12 atoms, 48 k-points): 7 s (bands at 7 k-points) and 7 s (bands at 3 k-points) on 4 vCPUs (AMD EPYC).", "r²SCAN single point, 2 runs (12 atoms): 7 s (48 k-points) and 12 s (210 k-points) on 4 vCPUs (AMD EPYC).", "r²SCAN single point with band energies, 2 runs (12 atoms, 48 k-points): 7 s (bands at 18 k-points) and 12 s (bands at 67 k-points) on 4 vCPUs (AMD EPYC).", "r²SCAN+SOC single point with band energies (12 atoms, 48 k-points, with a search for the band edges over many further k-points): 10 s on 16 vCPUs (AMD EPYC).", "r²SCAN single point with band energies (12 atoms, 48 k-points, bands at 3 k-points): 7 s on 4 vCPUs (AMD EPYC).", "Together these used 28 vCPU-minutes."]}}